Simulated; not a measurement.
{"formula": "BaIrSn", "space_group": "P2_1/c", "property": "optical response and colour of a metal", "method": {"name": "r²SCAN", "program": "dft", "known_error": "In our tests on 21 metals, its reflectance near 633 nm missed the measured one by 4 percentage points in the median, but by 19 to 28 in copper, TiN and AuAl₂, and in an earlier test by 38 in VN."}, "notes": ["The spectrum is that of independent particles, without local fields or spin–orbit coupling. The free electrons' damping isn't calculated, but taken as 0.1 eV. The transitions between bands are smeared by 0.1 eV, and their lifetimes, which would smooth peaks and dips, are left out.", "A reflectance is a flat surface's at normal incidence, and the colour is that of its mirror reflection in daylight. They and ε are means over polarisations. The film is free-standing and has that mean ε, and the sunlight is AM1.5G. The sphere is far smaller than the wavelength, and a value for a range is a mean over photon energy.", "The lowest plasmon is taken as the first energy at which ε₁ rises through zero with an ε₂ under 2, or under 5 if that zero is sharp. The strongest peak of energy loss can lie far higher. Over 8 eV ε₁ often grazes zero, so the plasmon can be many eV wide, and another zero could have counted. Its energy hasn't been tested against measurement."], "values": {"unscreened_plasma_energy_of_free_electrons_eV": 1.94, "least_unscreened_plasma_energy_over_polarisations_eV": 1.55, "polarisation_of_plasmon_and_onset": "in the direction in which the crystal conducts best", "lowest_plasmon_eV": 10.99, "interband_onset_eV": null, "reflectance_percent": {"450 nm": 41, "550 nm": 40, "633 nm": 45, "650 nm": 46}, "permittivity_at_633_nm": {"ε1": 1.7, "ε2": 12}, "interband_ε2": {"0.5 eV": 46, "0.75 eV": 29, "1 eV": 21, "1.25 eV": 14, "1.5 eV": 14, "2 eV": 12, "3 eV": 9.8, "5 eV": 6.1}, "colour_CIELAB": {"L*": 71, "a*": 3, "b*": 1, "C*": 3}, "sunlight_absorbed_by_an_opaque_piece_percent": 54, "daylight_through_a_10_nm_film_percent": 40, "width_of_hyperbolic_range_eV": 0.0, "absorption_of_a_small_sphere_in_water_um2_per_um3": {"400 to 700 nm": 19, "700 to 1350 nm": 7.0}, "mean_interband_ε2_from_800_to_2500_nm": 23}, "structure": {"cell": {"a": 6.845, "b": 7.192, "c": 8.659, "beta": 123.36}, "sites": [["Ba", "4e", 0.2018, 0.1355, 0.415], ["Ir", "4e", 0.379, 0.6096, 0.3307], ["Sn", "4e", 0.3016, 0.6396, 0.5932]], "relaxed_in": "r²SCAN", "starting_structure": "a calculated one from the Alexandria database"}, "ground_state": {"method": "r²SCAN", "program": "dft", "energy_above_hull_meV_per_atom": 30, "magnetic_order": "none"}, "notes_on_the_results": {"notes": ["The free electrons' plasma energy is 1.94 eV (2.2 along b, 2.0 at 5° from c and 1.5 nearly perpendicular to the bc plane). The plasmon is given for light polarised in the direction in which the crystal conducts best. That polarisation's ε₁ first rises through zero at 1.30 eV, but with an ε₂ of 11 that is too damped to count as a plasmon. The lowest zero that is sharp, or has little loss, is the plasmon at 10.99 eV.", "For light polarised in the direction in which the crystal conducts best, the ε₂ of the transitions between bands is already over 1 at 0.3 eV, the lowest energy that is looked at, so no onset is given. A clear window, in which it stays under 1 just above the plasmon, is looked for only where the plasmon lies under 5 eV.", "At 633 nm, by axis, ε is −4.6 + 15i at 6° from c, 0.14 + 9.7i along b and 9.6 + 11i nearly perpendicular to the bc plane. Depending on the polarisation, the reflectance runs from 39 to 56%, a contrast of 17 points.", "The absorption of a small sphere of it in water has no strong, clear peak between 0.5 and 5 eV, but rises to 65 μm² per μm³ by 5 eV. The sphere's plasmon needs ε₁ near −3.5 and a small ε₂.", "From 4.32 eV to 6.50 eV, ε₁ is negative for one polarisation and positive for another, and that is the widest of several such stretches. But to count as hyperbolic it has to be larger in size than ε₂ in both, and no such range is 0.05 eV wide. Within that stretch it comes nearest at 4.72 eV, where ε is −0.90 + 6.4i at 27° from a and 1.2 + 6.0i at 60° from c.", "The remaining notes are on the crystal's structure and ground state.", "Another structure of this formula, one from Alexandria in space group C2/m, lies 8 meV per atom below the crystal."]}, "run_times": {"this_property": ["r²SCAN single point with independent-particle optics (12 atoms, 180 k-points, 90-point k-mesh for the optics, 220 bands, k·p interpolation between the k-points): 76 s on 16 vCPUs (Intel Xeon)."]}}